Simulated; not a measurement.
{"fragment": "Ir(PF3)3", "formula": "IrP3F9", "face": "IrSi(011)", "about": "Part of a network of reactions for the thermal atomic layer deposition of IrSi on itself. The slab was cut from the crystal at rev-vdW-DF2's lattice (a = 5.556, b = 3.295, c = 6.265 Å), and is 7.4 Å thick, with its lowest 50% of atoms held and Si outermost. In rev-vdW-DF2 it had the lowest surface energy, by only 1 to 3%, of 38 endings of 9 low-index faces that aren't polar, each in its smallest cell, at chemical potentials midway between those of the film's equilibria with its two neighbouring solids. In rev-vdW-DF2's tests of this slab with Cl, CO and an adatom, a finer k-mesh than the energies' moved an energy of adsorption by up to 0.03 eV (1.6%), and more held layers by 0.07 eV (4.1%), where the percentages are of those energies' mean size.", "method": "Plane-wave PAW DFT. rev-vdW-DF2 made the structures and vibrations, from starts that learned potentials proposed, and r²SCAN+rVV10, optB88-vdW and RPBE are single points on those structures. optB88-vdW is close kin to rev-vdW-DF2, so their agreement shows little, and RPBE has no dispersion, so it binds large fragments too weakly. A star marks what is adsorbed. Each fragment is alone in its cell on a clean face, where a film that grows is crowded and rough. Energies are electronic, with no zero-point energy unless they say so. The slab is Ir48Si48, with its lowest 48 atoms held, in a cell of 1.57 nm² by 25 Å, with a dipole correction. Its k-mesh is 2×2 shifted for structures and 2×2 shifted for energies, which are extrapolated from a Gaussian smearing of 0.2 eV. Each energy had a search for lower electronic states. rev-vdW-DF2's also tested for a magnet, and the other methods have spin only where it found one. Free molecules and solids were relaxed in rev-vdW-DF2 too, in cells and meshes of their own, and each method has one cutoff for them and the slab. Atoms count as bonded within 1.22 times the sum of their covalent radii plus 0.1 Å, and hollows of different stacking aren't told apart. Wavenumbers are with the slab held still, so by the reduced mass the stretch of a bond to one of its atoms is too low, by up to about half where that atom is much the lighter.", "search": "The learned potential PET-MAD relaxed 112 starts, which were made by docking it at random sites. It then tried 96 changes to the lowest. Another learned potential relaxed 144 more starts. DFT relaxed 4 of the proposed structures.", "known_errors": ["Against 9 binding energies of H, O and small molecules on Ru, Rh and Ir, derived from measurements, the mean absolute error was 0.33 eV (29% of the mean size) in rev-vdW-DF2, 0.49 (43%) in r²SCAN+rVV10, 0.33 (29%) in optB88-vdW and 0.29 (25%) in RPBE. In rev-vdW-DF2, all of them were too strong. RPBE's error is mostly that of NH₃ and two alkanes, which it binds too weakly or not at all. In rev-vdW-DF2, 7 differences between them of over 0.2 eV (0.61 on average) were 25% off, and 100% had the right sign. So rev-vdW-DF2 missed our pass mark (0.2 eV and 25%, with differences under 50% off and 85% right in sign). Trends between faces are barely tested. No measured case had a halogen, a precursor or a large ligand, or was on Mo or a compound.", "In all 26 whole reactions that were checked against tabulated enthalpies (of metal halides, carbonyls and RuO₄), all four methods put the way from the gaseous precursor to the film too far uphill, by a mean 1.6 to 1.9 eV a molecule (47% to 57% of the mean size). Their spread doesn't show this error, and how it's shared among the steps is unknown.", "A random 75 early fragments were searched again, about three times as hard and from another seed. In rev-vdW-DF2 that found a state over 0.1 eV lower (3% of a mean formation energy) in 6 of them, by at most 0.8 eV. The larger ones among them had had about 50 to 65 starts on PET-MAD, where later ones have 112."], "first_starts_that_became_something_else_on_PET-MAD": {"Ir(PF2)(PF3)2* + F*": 30, "Ir(PF2)2(PF3)* + 2 F*": 16, "Ir(PF3)2* + PF3*": 6, "Ir(PF2)(PF)(PF3)* + 3 F*": 4, "others": 12}, "formation_energy_eV": {"reaction": "Ir(solid) + 9 HF(g) + 3 PH3(g) → Ir(PF3)3* + 9 H2(g)", "rev-vdW-DF2": -7.76, "r²SCAN+rVV10": -9.02, "optB88-vdW": -8.18, "RPBE": -5.23, "range": "3.79 eV, 50% of their mean size (1.26 eV without RPBE)", "signs": "agree"}, "in_rev-vdW-DF2": {"bonded": "Ir to 2 Ir and 2 Si", "bonds_to_the_slab_Å": {"Ir1–Si(s)": [2.51, 2.53], "Ir1–Ir(s)": [2.92, 2.95]}, "own_bonds_Å": {"Ir1–P3": 2.23, "F2–P3": 1.57, "P3–F4": 1.57, "P3–F5": 1.58, "Ir1–P7": 2.23, "F6–P7": 1.57, "P7–F8": 1.57, "P7–F9": 1.57, "Ir1–P11": 2.22, "F10–P11": 1.57, "P11–F12": 1.58, "P11–F13": 1.57}, "bader_charge_e": -0.29, "bader_charges_e": {"Ir1": -0.51, "F2": -0.81, "P3": 2.46, "F4": -0.79, "F5": -0.8, "F6": -0.79, "P7": 2.45, "F8": -0.8, "F9": -0.8, "F10": -0.8, "P11": 2.48, "F12": -0.79, "F13": -0.8}, "work_function_eV": {"clean": 4.95, "with_it": 4.96}, "d_band_centre_of_the_bonded_atoms_when_clean_eV": -2.11, "largest_move_of_a_slab_atom_Å": 0.12, "wavenumbers_cm-1": "18 29 35 40 43 46 55 58 70 79 86 113 178 189 191 202 210 217 230 246 253 335 337 352 356 366 373 484 486 504 800 803 822 823 833 842 845 852 867", "poses_and_their_eV_above_it_on_the_structures_mesh": [["Ir to 2 Ir and 2 Si", 0.0], ["Ir to 2 Ir and 2 Si", 0.04]], "structure_Å": "Ir1 0.00 0.00 1.79; F2 3.20 0.80 2.32; P3 1.72 0.96 2.83; F4 1.97 0.51 4.32; F5 1.73 2.52 3.09; F6 0.38 -1.83 4.42; P7 0.03 -1.94 2.89; F8 1.05 -3.08 2.53; F9 -1.28 -2.81 3.06; F10 -3.19 0.39 2.62; P11 -1.73 0.96 2.79; F12 -1.70 0.96 4.37; F13 -2.03 2.49 2.59; Ir(s) 1.10 -0.40 -0.89; Ir(s) -1.53 0.58 -0.67; Si(s) 0.47 1.78 0.05; Si(s) -0.81 -1.61 0.05"}, "run_times": ["a search for a fragment's poses with the learned potential PET-MAD (109 atoms): 1,043 s on 16 vCPUs (Intel Xeon).", "relaxations with a learned potential, and not DFT (109 atoms): 17 s on one shared H100.", "rev-vdW-DF2 relaxation of a slab, 5 runs (96 to 109 atoms): 55 to 939 s each on 16 vCPUs (AMD EPYC, Intel Xeon).", "rev-vdW-DF2 single point on a slab, with a search for lower electronic states, 3 runs (96 to 109 atoms): 29 to 1,266 s each on 16 vCPUs (AMD EPYC, Intel Xeon).", "r²SCAN+rVV10 single point on a slab, with a search for lower electronic states, 2 runs (96 to 109 atoms): 116 to 155 s each on 16 vCPUs (AMD EPYC).", "optB88-vdW single point on a slab, with a search for lower electronic states, 2 runs (96 to 109 atoms): 31 to 50 s each on 16 vCPUs (AMD EPYC).", "RPBE single point on a slab, with a search for lower electronic states, 2 runs (96 to 109 atoms): 21 to 28 s each on 16 vCPUs (AMD EPYC).", "rev-vdW-DF2 force constants of an adsorbate by finite differences in the DFT code, 3 runs (109 atoms): 484 to 2,306 s each on 16 vCPUs (AMD EPYC, Intel Xeon)."]}